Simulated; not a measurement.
{"formula": "MgCdO2", "space_group": "R-3m", "property": "elastic stiffness", "method": {"name": "r²SCAN, from the stresses under strains of about 1% with the atoms relaxed, at 0 K", "program": "dft", "known_error": "In our tests of r²SCAN on semiconductors and insulators without moments, the bulk modulus was typically 6% from the measured one (167 crystals), and the shear modulus 4%, mostly too high (57)."}, "notes": ["The constants are the independent ones, in Voigt's notation, with x along a and y in the plane of a and b.", "The first three moduli are a polycrystal's, as Hill's means of Reuss's and Voigt's bounds, and they give the sound speeds and the Debye temperature. The hydrostatic bulk modulus is a single crystal's, in the limit of zero pressure. The minimum conductivity is Cahill's estimate of what vibrations alone would carry in the same solid fully disordered, at high temperature, and isn't the crystal's.", "An elastically stable crystal can still have unstable vibrations.", "The remaining notes are on the crystal's structure and ground state.", "The gap of an oxide of Zn, Cd, In or tetravalent Sn in r²SCAN is often half the real one."], "values": {"bulk_modulus_GPa": 154, "shear_modulus_GPa": 77.1, "young_modulus_GPa": 198, "poisson_ratio": 0.29, "elastically_stable": true, "elastic_constants_GPa": {"C11": 259, "C12": 96.2, "C13": 97.2, "C33": 293, "C44": 67.4, "C14": -5.5}, "density_g_per_cm3": 6.27, "hydrostatic_bulk_modulus_GPa": 154, "bulk_modulus_bounds_GPa": [154, 155], "shear_modulus_bounds_GPa": [76.4, 77.9], "universal_anisotropy_index": 0.1, "bulk_over_shear_modulus": 2.0, "young_moduli_along_x_y_z_GPa": [208, 208, 240], "linear_compressibilities_along_x_y_z_per_TPa": [2.3, 2.3, 1.89], "longitudinal_sound_speed_km_per_s": 6.41, "transverse_sound_speed_km_per_s": 3.51, "mean_sound_speed_km_per_s": 3.91, "debye_temperature_K": 521, "minimum_lattice_thermal_conductivity_W_per_m_K": 1.5}, "structure": {"cell": {"a": 3.139, "c": 15.717}, "sites": [["Mg", "3a", 0, 0, 0], ["Cd", "3b", 0, 0, 0.5], ["O", "6c", 0, 0, 0.2604]], "relaxed_in": "r²SCAN", "starting_structure": "a calculated one from the Open Quantum Materials Database"}, "ground_state": {"method": "r²SCAN", "program": "dft", "energy_above_hull_meV_per_atom": 59, "magnetic_order": "none"}, "run_times": {"this_property": ["r²SCAN relaxation in a fixed cell for the elastic constants, 4 runs (4 atoms, 500 k-points, 3 steps): 7 to 13 s each on 4 vCPUs (Intel Xeon 6975P-C), summing to 38 s."]}}